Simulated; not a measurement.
{"formula": "Ti3VN4", "space_group": "Pm-3m", "property": "surface energy and work function", "of": {"face": "(2 1 0)", "terminations": ["VN (out of TiVN2), with Ti2N2 at 0.94 Å beneath it as cut", "TiN (out of TiVN2), with Ti2N2 at 0.94 Å beneath it as cut"]}, "method": {"name": "r²SCAN on a slab", "program": "dft", "known_error": "In our r²SCAN tests on four faces of Fe and Ni, work functions were 0.25 to 1.0 eV too low, and Fe's mean surface energy matched measurement; other magnets' are untested."}, "notes": ["Those differ slightly, which adds to the error of any difference between the runs, and can by itself fail a check.", "The slab was started in the crystal's magnetic order, and no other was tried at the face.", "The surface stress is rough: in our test on one face of a metal, it went from 0.8 to 1.9 N/m with the mesh and the thickness.", "The moments are sizes, for each element's outermost atoms, however deep those lie. Each is within a sphere whose radius is about 0.4 of its atom's shortest bond, so a change in that bond at the face changes the value by that alone.", "The cut shares one plane's atoms unevenly between the two sides, and a face that ends in a whole plane can have very different values.", "The cut breaks 25.1 Ti–Ti (2.98 Å), 25.1 Ti–V (2.98 Å), 22.6 Ti–N (2.11 Å) and 7.5 V–N (2.11 Å) bonds per nm², for the two new faces together.", "The slab's two sides differ, so its energy and stress are their means, and any pair of numbers is in the order of the terminations.", "The slab is bare and stoichiometric. A learned potential (PET-OMat) chose its cut and starting positions, from which r²SCAN relaxed it, with its middle held. A reconstruction may have been missed, and no other thickness was tried.", "The remaining notes are on the crystal's structure and ground state.", "r²SCAN can give a metal moments that are too large, or that the real one lacks, and can choose the wrong order."], "structure": {"cell": {"a": 4.22}, "sites": [["Ti", "3c", 0, 0.5, 0.5], ["V", "1a", 0, 0, 0], ["N", "1b", 0.5, 0.5, 0.5], ["N", "3d", 0.5, 0, 0]], "relaxed_in": "r²SCAN", "starting_structure": "an ordered model of a disordered alloy, made by putting other elements into a structure from the Materials Project or the Crystallography Open Database and relaxing it with the learned potential PET-OMat", "slab": {"atoms": 96, "thickness_A": 11.3, "surface_cell": {"a": 8.44, "b": 10.34, "gamma": 114.1}}}, "values": {"mean_surface_energy_J_per_m2": 2.39, "work_function_eV": [3.26, 3.07], "mean_tensile_surface_stress_averaged_over_directions_N_per_m": 2.8, "outer_atoms_move_out_from_slab_middle_A": [{"N": -0.04, "V": -0.24}, {"Ti": -0.14, "N": 0.06}], "moment_within_spheres_of_topmost_atoms_μB": [{"V": 1.06}, {"V": 1.42}], "their_moment_within_spheres_in_the_crystal_μB": [{"V": 1.53}, {"V": 1.53}]}, "ground_state": {"method": "r²SCAN", "program": "dft", "energy_above_hull_meV_per_atom": 1, "magnetic_order": "antiferromagnetic"}, "notes_on_the_results": {"notes": ["Another cut of this face gives 2.3 J/m², as the mean of its two sides."]}, "run_times": {"this_property": ["The learned potential PET-OMat, first guess at the structure, which DFT may not use (16 atoms): 8 s on 4 vCPUs (Intel Xeon).", "The learned potential PET-OMat, screening and relaxations of candidate slabs, 4 runs: from 28 s (at most 96 atoms, 1 face) to 70 s (at most 162 atoms, 2 faces) on 16 vCPUs, summing to 3.0 min.", "r²SCAN relaxation in a fixed cell, 4 runs (spin-polarised, cell with vacuum): from 41 s (48 atoms, 49 k-points, 5 steps) to 8.8 min (96 atoms, 25 k-points, 7 steps) on 16 vCPUs (AMD EPYC), summing to 20 min.", "r²SCAN single point, 5 runs (spin-polarised): from 28 s (16 atoms, 1,715 k-points) to 1.8 min (64 atoms, 70 k-points, cell with vacuum) on 16 vCPUs (AMD EPYC), summing to 5.6 min.", "r²SCAN single point, 2 runs (96 atoms, 49 k-points, spin-polarised, cell with vacuum): 54 to 65 min each on 16 vCPUs (AMD EPYC).", "Together these used 39 vCPU-hours.", "These runs were for 4 cuts of its faces together."]}}